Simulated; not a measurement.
{"formula": "Cd2SbBr", "space_group": "I-42d", "property": "electric field gradients and quadrupole couplings", "method": {"name": "r²SCAN+rVV10", "program": "dft", "known_error": "In our tests on 74 crystals, 83 quadrupole couplings of various elements lay typically 10% from the measured ones, and within 25% four times in five, though small ones can be far off."}, "notes": ["The gradients are for atoms at rest. Vzz is the tensor's principal value of largest size. A coupling is the size of eQVzz/h, for the isotope's tabulated quadrupole moment Q (Stone, IAEA, INDC(NDS)-0833, 2021).", "Spin–orbit coupling is left out, which can move the gradients at and beside Sb. In our tests it moved some heavy elements' by next to nothing, and Bi's in Bi₂Se₃ by over half.", "The remaining notes are on the crystal's structure and ground state.", "Without spin–orbit coupling, a narrow gap in r²SCAN+rVV10 of a compound of Sb, Te, Hg or Tl can be too wide as well as too narrow."], "values": {"sites": {"Cd": {"Vzz_1e21_V_per_m2": -20.6, "asymmetry": 0.25}, "Sb": {"Vzz_1e21_V_per_m2": -0.17, "asymmetry": 0.0, "isotope": "121Sb", "quadrupole_coupling_size_MHz": 2.24, "highest_NQR_line_MHz": 0.671}, "Br": {"Vzz_1e21_V_per_m2": 3.91, "asymmetry": 0.0, "Vzz_axis": "along c", "isotope": "79Br", "quadrupole_coupling_size_MHz": 29.2, "highest_NQR_line_MHz": 14.6}}}, "structure": {"cell": {"a": 6.318, "c": 13.671}, "sites": [["Cd", "8d", 0.2238, 0.25, 0.125], ["Sb", "4a", 0, 0, 0], ["Br", "4b", 0, 0, 0.5]], "relaxed_in": "r²SCAN+rVV10", "starting_structure": "a calculated one from the Alexandria database"}, "ground_state": {"method": "r²SCAN+rVV10", "program": "dft", "energy_above_hull_meV_per_atom": 77, "magnetic_order": "none"}, "notes_on_the_results": {"notes": ["By Löwdin's projections, Br's p orbital along the axis of Vzz holds 1.88 electrons, and the two across it 1.90 each on average. These counts move charge from anions to cations, so they compare only between sites with like neighbours, and to about 0.03 electron. In our tests an imbalance of under 0.2 electron followed the gradient poorly."]}, "run_times": {"this_property": ["r²SCAN+rVV10 single point with electric field gradients (8 atoms, 147 k-points): 19 s on 4 vCPUs (AMD EPYC).", "r²SCAN+rVV10 single point (8 atoms, 147 k-points): 60 s on 4 vCPUs (Intel Xeon).", "Together these used 5.3 vCPU-minutes."]}}